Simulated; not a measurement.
{"formula": "WRu2Ir", "space_group": "Amm2", "property": "electric field gradients and quadrupole couplings", "method": {"name": "r²SCAN", "program": "dft", "known_error": "These runs use's own PAW data, which differ from the ground state's."}, "notes": ["The gradients are for atoms at rest. Vzz is the tensor's principal value of largest size. A coupling is the size of eQVzz/h, for the isotope's tabulated quadrupole moment Q (Stone, IAEA, INDC(NDS)-0833, 2021). A site's number counts its element's sites in the structure's order.", "Spin–orbit coupling is left out, which can move the gradients at and beside W and Ir. In our tests it moved some heavy elements' by next to nothing, and Bi's in Bi₂Se₃ by over half.", "We haven't compared a gradient at W1 and W2 with measurement, so the known error doesn't cover it."], "structure": {"cell": {"a": 4.359, "b": 5.466, "c": 9.502}, "sites": [["W", "2a", 0, 0, 0], ["W", "2b", 0.5, 0, 0.3357], ["Ru", "2a", 0, 0, 0.5025], ["Ru", "2b", 0.5, 0, 0.8352], ["Ru", "4d", 0, 0.249, 0.7525], ["Ir", "4e", 0.5, 0.2488, 0.5851]], "relaxed_in": "r²SCAN", "starting_structure": "a calculated one from the Open Quantum Materials Database"}, "values": {"sites": {"W1": {"Vzz_1e21_V_per_m2": -7.79, "asymmetry": 0.01}, "W2": {"Vzz_1e21_V_per_m2": -6.99, "asymmetry": 0.0}, "Ru1": {"Vzz_1e21_V_per_m2": -4.24, "asymmetry": 0.38, "isotope": "101Ru", "quadrupole_coupling_size_MHz": 47.2, "highest_NQR_line_MHz": 13.8}, "Ru2": {"Vzz_1e21_V_per_m2": -4.61, "asymmetry": 0.19, "isotope": "101Ru", "quadrupole_coupling_size_MHz": 51.2, "highest_NQR_line_MHz": 15.3}, "Ru3": {"Vzz_1e21_V_per_m2": -4.33, "asymmetry": 0.32, "isotope": "101Ru", "quadrupole_coupling_size_MHz": 48.1, "highest_NQR_line_MHz": 14.2}, "Ir": {"Vzz_1e21_V_per_m2": -9.87, "asymmetry": 0.18, "Vzz_axis": "along a", "isotope": "191Ir", "quadrupole_coupling_size_MHz": 195, "highest_NQR_line_MHz": 97.9}}}, "ground_state": {"method": "r²SCAN", "program": "dft", "energy_above_hull_meV_per_atom": 15, "magnetic_order": "none"}, "notes_on_the_results": {"notes": ["By Löwdin's projections in the DFT code, Ir's d orbitals hold 7.83 electrons, and dxy + dx²−y² − (dxz + dyz)/2 − dz² is −0.02, with z along the axis of Vzz. These counts move charge from anions to cations, so they compare only between sites with like neighbours, and to about 0.03 electron. A positive imbalance makes Vzz more positive, but uneven p orbitals, which aren't counted, often outweigh it.", "The gradient at Ir is less sure than the known error says.", "At W1, W2, Ru1, Ru2 and Ru3, a coarser mesh of k-points may change the gradient by up to a quarter, or by 0.04 × 10²¹ V/m² where it is small.", "The remaining notes are on the crystal's structure and ground state.", "The crystal lies 15 meV per atom above another structure of this formula, one built by analogy with a form of WOs₂Ir, in space group Cmcm."]}, "run_times": {"this_property": ["r²SCAN single point with electric field gradients (8 atoms, 3,510 k-points): 4.4 min on 4 vCPUs (Intel Xeon).", "r²SCAN single point with electric field gradients on a coarser k-mesh as a check (8 atoms, 1,728 k-points): 1.7 min on 4 vCPUs (Intel Xeon).", "r²SCAN single point (8 atoms, 864 k-points): 86 s on 4 vCPUs (Intel Xeon).", "Together these used 30 vCPU-minutes."]}}